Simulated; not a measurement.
{"formula": "RaLa2Cr2TiO9", "space_group": "Cmmm", "property": "magnetocrystalline anisotropy and orbital moments", "method": {"name": "r²SCAN with spin–orbit coupling, in the projected form, by second variation", "program": "dft", "known_error": "On insulators with first-row d³ or high-spin d⁵ ions in our tests, it missed the measured anisotropy by up to 0.35 meV per magnetic atom. On eight of those in the DFT code, second variation missed by up to 0.13 meV, which was half of that crystal's measured value, and gave the wrong sign for one with a tiny anisotropy. r²SCAN has no unique form for spins that can tilt. On 60 random magnets with small cells, in the DFT code but with older PAW data and coarser k-meshes, the spin–orbit part in its multicollinear form, which we trust less, differed from the projected form's by a median of 21%, and had the other sign for 6. In the projected form, second variation came within 10% of self-consistent runs for 56 of the 58 of those that had both."}, "notes": ["Spin–orbit coupling is added to the collinear state by second variation. In r²SCAN the spin moments within atomic spheres are Cr ±2.30 μB. This calculation leaves out the U, so its moments and gap differ from the ground state's. Without spin–orbit coupling, and on a rough k-mesh, the gap is about 1.8 eV.", "With so heavy an element, second variation can be a third off a self-consistent result.", "The anisotropy is for 0 K, and includes the dipolar energy. We haven't tested the orbital moments against measurements.", "The remaining notes are on the crystal's structure and ground state.", "Nearly all the compounds of Ra from which the hull is built are copies of like elements' compounds, so a missing competing phase is likelier than usual.", "In our tests on oxides, the gap in r²SCAN with a U missed measured ones by 0.5 eV on average, and was about as often too wide as too narrow.", "r²SCAN+U can choose the wrong magnetic order, or give one to a crystal that really has none."], "caution": "Some of these results are doubtful; see the notes after them.", "values": {"anisotropy_constant_MJ_per_m3": 0.029, "anisotropy_energy_meV_per_magnetic_atom": 0.016, "easy_axis": "b", "hard_axis": "a", "direction_is_clear_of_the_known_error": false, "orbital_moments_μB": {"spins along b": {"Cr": -0.022}, "spins along c": {"Cr": -0.022}}}, "structure": {"cell": {"a": 5.617, "b": 16.598, "c": 3.929}, "sites": [["Ra", "2a", 0, 0, 0], ["La", "4i", 0, 0.3287, 0], ["Cr", "4j", 0, 0.168, 0.5], ["Ti", "2c", 0.5, 0, 0.5], ["O", "2b", 0.5, 0, 0], ["O", "4f", 0.25, 0.25, 0.5], ["O", "4i", 0, 0.1755, 0], ["O", "8q", 0.2345, 0.4124, 0.5]], "relaxed_in": "r²SCAN+U (U = 1 eV on Cr and 1.4 eV on Ti)", "starting_structure": "a guess, made by putting other elements into another crystal's structure, with its cell estimated from like compounds, by learned potentials and a fit to DFT's volumes"}, "ground_state": {"method": "r²SCAN+U", "program": "dft", "energy_above_hull_meV_per_atom": 26, "magnetic_order": "antiferromagnetic"}, "notes_on_the_results": {"notes": ["In the calculated order, spins are opposed in all of the Cr–Cr pairs at 3.91 Å and in all at 3.93 Å. The real crystal's pattern can be another.", "The easiest direction comes out as b. Spins along c cost 0.0163 meV per magnetic atom more, and along a, the hardest, 0.0303. The barrier between the first two is K = 0.0286 MJ/m³. K is less than semilocal functionals usually miss by in an insulator, so which direction is easier isn't settled.", "In meV per magnetic atom, the energy along c less that along b is made of +0.0102 from spin–orbit coupling in second variation and +0.0061 from the dipolar fields between the atoms (without a sample's shape). Half the change in each element's spin–orbit energy is Ra +0.0027, La −0.0039, Cr +0.0114, Ti −0.0012, O +0.0010. That splits what two elements cause together equally between them, and would add up to the first part if second order were exact.", "Orbital moments are means over a site's atoms, projected on orthogonalised (Löwdin) atomic orbitals, in second variation, and positive where parallel to the atom's spin.", "The dipolar part is summed over the spin density of the run without spin–orbit coupling. It leaves out each atom's field on itself, taking an atom to be all the points that lie nearest to it. With touching spheres as the atoms, it would be +0.0080 meV per magnetic atom, in place of +0.0061.", "In its projected form, r²SCAN sees the spin density only along the direction that is being tested, so a tilt of the spins away from that direction has no exchange field.", "The finest k-mesh has 288 points, with a smearing of 0.05 eV. The directions are compared by their free energies at that smearing. The PAW data and the cutoff, of 594 eV, are the defaults of the DFT code."]}, "run_times": {"this_property": ["r²SCAN single point (30 atoms, 36 k-points, spin-polarised): 40 s on 8 vCPUs (Intel Xeon).", "NumPy and SciPy, dipolar sum over the spin density: 30 s on 8 vCPUs (Intel Xeon).", "r²SCAN single point with force-theorem magnetic anisotropy, continued from the converged state, 2 runs (30 atoms, 36 k-points, spin-polarised): 2.1 min and 6.6 min (288-point k-mesh for the non-self-consistent bands) on 8 vCPUs (Intel Xeon).", "Together these used 79 vCPU-minutes."]}}